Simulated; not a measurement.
{"formula": "Ca2Au4InGa3", "space_group": "P-4m2", "property": "plasma frequency and Fermi velocity", "method": {"name": "r²SCAN", "program": "The DFT code and BoltzTraP2 26.3.1", "known_error": "In our tests on 28 metals, its plasma frequencies missed the measured ones by 13% in the median and were mostly too high, most of all in the magnets Fe and FeSn, at 1.7 and 2.6 times the measured."}, "notes": ["BoltzTraP2 interpolated the bands from 252 irreducible k-points. The sums over the Fermi surface are at 300 K, without spin–orbit coupling. The plasma frequency is Drude's, unscreened. All electrons are taken to have one mean free path λ, which isn't calculated. Correlations that make electrons heavier are left out."], "values": {"plasma_frequency_eV": 5.57, "rms_fermi_velocity_1e5_m_per_s": 8.01, "resistivity_times_mean_free_path_1e-16_ohm_m2": 13.2, "lowest_plasma_frequency_eV": 4.43, "highest_plasma_frequency_eV": 6.06, "resistivity_times_mean_free_path_along_best_axis_1e-16_ohm_m2": 10.8, "resistivity_times_mean_free_path_along_worst_axis_1e-16_ohm_m2": 23.8}, "structure": {"cell": {"a": 4.383, "c": 10.978}, "sites": [["Ca", "2g", 0, 0.5, 0.2401], ["Au", "1a", 0, 0, 0], ["Au", "1b", 0.5, 0.5, 0], ["Au", "2g", 0, 0.5, 0.6481], ["In", "1c", 0.5, 0.5, 0.5], ["Ga", "1d", 0, 0, 0.5], ["Ga", "2g", 0, 0.5, 0.8747]], "relaxed_in": "r²SCAN", "starting_structure": "a calculated one from the Alexandria database"}, "ground_state": {"method": "r²SCAN", "program": "dft", "energy_above_hull_meV_per_atom": 8, "magnetic_order": "none"}, "notes_on_the_results": {"notes": ["The plasma frequency is 6.06 eV in the ab plane and 4.43 along c, with a root mean square of 5.57. On their own k-mesh, these sums have 0.39 states per eV and atom at the Fermi level.", "The resistivity times λ is 10.8 × 10⁻¹⁶ Ω m² in the ab plane and 23.8 along c, with a harmonic mean of 13.2."]}, "run_times": {"this_property": ["r²SCAN single point with band energies (10 atoms, 256 k-points, bands at 50 k-points): 33 s on 4 vCPUs (AMD EPYC).", "r²SCAN single point with band energies, 4 runs (10 atoms, 256 k-points): from 20 s (bands at 252 k-points) to 39 s (bands at 320 k-points) on 16 vCPUs (AMD EPYC), summing to 2.0 min.", "BoltzTraP2, band interpolation and Boltzmann transport, 3 runs (10 atoms): from 12 s (7 bands, 50 irreducible k-points) to 16 s (8 bands, 252 irreducible k-points) on 4 vCPUs (AMD EPYC), summing to 40 s.", "Together these used 36 vCPU-minutes."]}}